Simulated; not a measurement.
{"formula": "GeAs4S8", "space_group": "F-43m", "property": "effective masses", "method": {"name": "r²SCAN without spin–orbit coupling or phonons, as the bare bands' conductivity masses, averaged over each edge's carriers at 300 K", "program": "The DFT code and BoltzTraP2 26.3.1", "known_error": "We have no test on crystals of molecules, whose masses depend strongly on the functional, and whose real carriers often hop as small polarons."}, "notes": ["The distance to the next band is the least at one k-point, among the states within 0.1 eV of the edge.", "Spin–orbit coupling splits a degenerate valence top, and in our tests on nine cubic crystals made the holes' density-of-states mass 1.8 times lighter."], "structure": {"cell": {"a": 10.576}, "sites": [["Ge", "4a", 0, 0, 0], ["As", "16e", 0.3857, 0.3857, 0.3857], ["S", "16e", 0.1213, 0.1213, 0.1213], ["S", "16e", 0.615, 0.615, 0.615]], "relaxed_in": "r²SCAN", "starting_structure": "a calculated one from the Open Quantum Materials Database"}, "values": {"electron_mass_mₑ": 0.31, "electron_density_of_states_mass_mₑ": 0.8, "effective_density_of_conduction_states_at_300_K_per_cm3": 1.8e+19, "conduction_bottom_at": "L", "distance_to_the_next_conduction_band_eV": 1.21, "hole_mass_mₑ": 0.72, "hole_density_of_states_mass_mₑ": 3.0, "effective_density_of_valence_states_at_300_K_per_cm3": 1.3e+20, "valence_top_at": "X", "distance_to_the_next_valence_band_eV": 0.0}, "ground_state": {"method": "r²SCAN", "program": "dft", "energy_above_hull_meV_per_atom": 93, "magnetic_order": "none"}, "notes_on_the_results": {"notes": ["Two bands meet at the valence top.", "The remaining notes are on the crystal's structure and ground state.", "In our tests on crystals of molecules, so narrow a gap in r²SCAN was typically 25 to 40% narrower than HSE06's, which may itself be too narrow."]}, "run_times": {"this_property": ["r²SCAN single point with band energies (13 atoms, 3×3×3 k-mesh, bands at 16 k-points): 9 s on 4 vCPUs (AMD EPYC).", "r²SCAN single point with band energies, 5 runs (13 atoms, 3×3×3 k-mesh): from 11 s (bands at 94 k-points) to 26 s (bands at 320 k-points) on 16 vCPUs (AMD EPYC), summing to 77 s.", "BoltzTraP2, band interpolation and Boltzmann transport (13 atoms, 3 bands, 346 irreducible k-points): 7 s on 4 vCPUs (AMD EPYC).", "Together these used 22 vCPU-minutes."]}}